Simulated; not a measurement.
{"formula": "Ho2Co2Al", "space_group": "Immm", "property": "orbital make-up of the electronic states", "method": {"name": "r²SCAN, with Löwdin's projections of the states", "program": "our DFT code", "known_error": "In our tests on 61 crystals, our DFT code and VASP agreed within 0.05 eV on a centre and 1 point on a share nine times in ten, but another choice of orbitals often changes a share by 10 to 60% of itself, and typically moves a centre by 0.1 eV, or by 0.3 for an early metal's d and 0.7 for a metal's p."}, "notes": ["Our DFT code projects the states on free atoms' orbitals, made orthogonal by Löwdin's method, and our own script averages over energy, so counts and shares are approximate.", "A shell's centre is the mean energy of the middle 80% of its filled states, over all its element's atoms, and its marks are the means around their 10% and 90% points. Its count includes its share of the bonds, so a formally empty shell has one too.", "Energies are from the Fermi level, and states are counted down to −12 eV, or −17 for Ho 5d and Al 3p. A shell may have gaps between its marks, so its centre is a mean and needn't be a level. Weight in a distant band can pull a mark far out, and the centre too.", "Densities of states are of both spins, and are converged to about 5%, except beside narrow peaks and in dips. Those at the Fermi level are averaged over about 0.1 eV, so beside a steep edge they take in its tail.", "The rest of the states lies in shells that aren't named, such as most elements' outer s, or in no orbital, as between the atoms. Most metals' empty p shells aren't projected on, so their neighbours' counts and shares take in part of that weight.", "The d shell of Ho is wide enough to take in part of the neighbours' states, so its weight in the filled states and at the Fermi level can be too high.", "The remaining notes are on the crystal's structure and ground state.", "Ho is calculated as trivalent, with its 4f electrons held in the core, so their moment and levels are left out. Its PAW file is pslibrary's, regenerated with an added f projector that was set by agreement with VASP.", "r²SCAN puts the magnetic metals Cr, Fe and Co too low in energy beside many of their compounds, so one that has been made can seem unstable, most of all where that element is among its competing phases.", "r²SCAN can give a metal moments that are too large, or that the real one lacks, and can choose the wrong order."], "caution": "The crystal's structure or ground state is in some doubt; see the notes after the results.", "structure": {"cell": {"a": 4.099, "b": 5.309, "c": 8.389}, "sites": [["Ho", "4i", 0, 0, 0.2947], ["Co", "4g", 0, 0.2864, 0], ["Al", "2b", 0, 0.5, 0.5]], "relaxed_in": "r²SCAN", "starting_structure": "a calculated one from the Open Quantum Materials Database"}, "values": {"filled_shells": {"Ho 5d": {"electrons_per_atom": 2.2, "centre_eV": -2.17, "lower_mark_eV": -4.7, "upper_mark_eV": -0.4}, "Co 3d": {"electrons_per_atom": 7.9, "centre_eV": -1.91, "lower_mark_eV": -3.2, "upper_mark_eV": -0.8}, "Al 3p": {"electrons_per_atom": 2.4, "centre_eV": -2.57, "lower_mark_eV": -4.7, "upper_mark_eV": -0.6}}, "states_at_the_fermi_level_per_eV_per_atom": 0.71, "mean_states_per_eV_per_atom_in_ranges_from_the_fermi_level": {"−1.5 to 0 eV": 1.05, "−0.3 to 0 eV": 0.73, "0 to 0.3 eV": 0.66, "0 to 1.5 eV": 0.87}, "shares_at_the_fermi_level_percent": {"Co 3d": 41, "Ho 5d": 32, "Al 3p": 16, "the rest": 11}, "states_at_the_fermi_level_per_eV_per_atom_of_its_element": {"Ho 5d": 0.56, "Co 3d": 0.74, "Al 3p": 0.57}}, "ground_state": {"method": "r²SCAN", "program": "our DFT code", "energy_above_hull_meV_per_atom": 4, "magnetic_order_without_4f_moments": "antiferromagnetic"}, "notes_on_the_results": {"notes": ["Within 1.5 eV of the Fermi level the density of states, per eV and atom and averaged over about 0.1 eV, is highest (2.08) at the lower end of that range. Within 1.5 eV of the Fermi level it is lowest (0.62) at +0.20 eV.", "The remaining notes are on the crystal's structure and ground state.", "In its magnetic order, a distortion strains the crystal by up to 0.2% and shifts atoms by up to 0.01 Å, which is averaged out in the structure that is given."]}, "run_times": {"this_property": ["Our DFT code, r²SCAN single point with density of states (10 atoms, 294 k-points, 1,690-point k-mesh for the density of states, spin-polarised): 49 s on 16 vCPUs (AMD EPYC)."]}}